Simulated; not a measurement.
{"formula": "CoSb2F12", "space_group": "P-1", "property": "relaxed structure and formation energy", "method": {"name": "r²SCAN+U+rVV10 (U = 2.3 eV on Co)", "program": "dft", "known_error": "On oxides and halides with a U in our tests, it missed measured formation enthalpies by 0.03 eV per atom and volumes by 2% on average; but in 131 F-rich crystals, r²SCAN+rVV10, mostly without a U, made every volume smaller than the measured one, by 6% on average. Its competing phases and elements may have used one too. Put on one zero, their energies agreed within 0.13 meV per atom in nine of ten, but about one magnetic run in fifty ended in another state."}, "notes": ["The values with spin–orbit coupling rest on a further run, with no atom moved and the spins started along c. All the others leave it out.", "The hull is built from a list of measured and predicted phases of these elements, in the same method. Most of those were relaxed by a learned potential and then loosely by DFT, which in a few left the potential's cell as it was.", "The energies of the metals with a U, and of O₂, F₂ and Cl₂, each have a shift that is fitted to measured formation enthalpies.", "In our tests on fluorides of Cr and Co, the method favoured the metal's higher valence by about 0.2 eV per metal atom, which bears on the energy above the hull.", "A label such as F1 counts that element's sites, in the structure's order.", "The formation energy is relative to Co's fitted energy, rhombohedral Sb and F₂'s fitted energy.", "Our list of phases has no other structure of this formula, so none was compared.", "Its gap is called direct or indirect in the zone of the magnetic cell, which is twice as large as the crystal's primitive cell and folds its bands.", "In our tests on five chlorides and bromides, the gap in r²SCAN with a U was up to 1.5 eV too narrow. We have tested no fluoride, whose gap may be several eV too narrow.", "r²SCAN+U+rVV10 can choose the wrong magnetic order, or give one to a crystal that really has none."], "caution": "Some of these results are doubtful; see the notes after them.", "values": {"formation_energy_eV_per_atom": -2.457, "energy_above_hull_meV_per_atom": 0, "band_gap_eV": 3.72, "gap_is_direct": true, "least_direct_gap_eV": 3.72, "density_g_per_cm3": 4.59, "volume_Å3_per_atom": 12.79, "magnetic_order": "antiferromagnetic", "kind_of_order_is_decided_in_this_method": true, "net_moment_μB_per_formula_unit": 0.0, "formation_energy_with_spin_orbit_eV_per_atom": -2.451, "band_gap_with_spin_orbit_eV": 3.72, "dimensions_of_bonding": 2, "is_polar": false, "nearest_neighbours_Å": {"Sb–F": 1.85, "Co–F": 2.04}, "neighbours": {"Co": "6 F at 2.04 Å [CoF₆ octahedron]", "Sb": "6 F at 1.85 to 1.96 Å [SbF₆ octahedron, angles 83 to 98°]", "F1, F5 and F6": "1 Sb at 1.85 to 1.86 Å", "F2, F3 and F4": "1 Sb at 1.94 to 1.96 Å and 1 Co at 2.04 Å (Sb–F–Co 135 to 143°)"}, "shortest_distances_of_other_pairs_Å": {"Co–Sb": 3.69}, "lowest_mixture_of_other_formulas": [{"formula": "SbF5", "space_group": "I4/m", "share_of_atoms": 0.8, "formation_energy_eV_per_atom": -2.413, "structure_is_by_analogy": true}, {"formula": "CoF2", "space_group": "P4_2/mnm", "share_of_atoms": 0.2, "formation_energy_eV_per_atom": -2.341, "structure_is_from": "the Materials Project"}], "energy_above_that_mixture_meV_per_atom": -58}, "structure": {"cell": {"a": 4.948, "b": 5.365, "c": 8.515, "alpha": 74.48, "beta": 89.87, "gamma": 62.85}, "sites": [["Co", "1a", 0, 0, 0], ["Sb", "2i", 0.2616, 0.5109, 0.7323], ["F", "2i", 0.0354, 0.2583, 0.4499], ["F", "2i", -0.0016, 0.7318, 0.8698], ["F", "2i", 0.0683, 0.2626, 0.7987], ["F", "2i", 0.463, 0.7441, 0.061], ["F", "2i", 0.453, 0.7439, 0.7138], ["F", "2i", 0.4606, 0.7458, 0.3699]], "relaxed_in": "r²SCAN+U+rVV10 (U = 2.3 eV on Co)", "before_relaxation": {"source": "a guess, made by putting other elements into another crystal's structure, and relaxing or resizing it with learned potentials", "space_group": "P-1", "cell": {"a": 5.086, "b": 5.4, "c": 8.808, "alpha": 74.55, "beta": 89.3, "gamma": 62.59}, "sites": [["Co", "1a", 0, 0, 0], ["Sb", "2i", 0.273, 0.5006, 0.7457], ["F", "2i", 0.016, 0.2705, 0.4292], ["F", "2i", 0.0157, 0.7162, 0.8822], ["F", "2i", 0.0864, 0.252, 0.8109], ["F", "2i", 0.4501, 0.7559, 0.0592], ["F", "2i", 0.4524, 0.7384, 0.7287], ["F", "2i", 0.4561, 0.7493, 0.3579]]}}, "notes_on_the_results": {"notes": ["DFT reaches this structure both by itself and after a learned potential has taken the relaxation's first steps. No distortion of lower symmetry was looked for, except any that an order of spins or orbitals brings, so the crystal may be unstable against one.", "The lowest orders that were compared lie within 1 meV per magnetic atom of each other, so in this method the crystal would order only below about 10 K, if at all, unless other pairs of spins couple more strongly.", "Through its 6 F, Co shares corners with 6 Sb. Through its 6 F, Sb shares corners with 3 Co.", "The strongest bonds, judged by their lengths, form layers, and the shortest contact between those is F–F at 2.82 Å.", "Occupations of the d shells' natural orbitals, out of 1 for each spin, with U = 2.3 eV on Co: Co, majority 1.00 × 3, 0.99 × 2 and minority 1.00 × 2, 0.08, 0.07, 0.03.", "The electrons with a U may settle in several states, and this is the lowest that a search found in this cell."]}, "run_times": {"relaxation_and_ground_state": ["The learned potential PET-OMat, first guess at the structure, which DFT may not use (15 atoms): 10 s on 4 vCPUs (Intel Xeon).", "r²SCAN+U+rVV10 single point, 20 runs (spin-polarised): from 8 s (15 atoms, 72 k-points, light settings) to 20 s (30 atoms, 36 k-points, light settings) on 16 vCPUs (AMD EPYC), summing to 4.3 min.", "r²SCAN+U+rVV10 single point (15 atoms, 60 k-points, light settings): 13 s on 4 vCPUs (AMD EPYC).", "r²SCAN+U+rVV10 search for the lowest filling of the orbitals, 2 runs (15 atoms, 18 k-points, spin-polarised, light settings): 86 to 87 s each on 4 vCPUs (AMD EPYC).", "r²SCAN+U+rVV10 search for the lowest filling of the orbitals (30 atoms, 12 k-points, spin-polarised, light settings): 20 s on 16 vCPUs (AMD EPYC).", "r²SCAN+U+rVV10 relaxation, 6 runs (spin-polarised): from 15 s (15 atoms, 60 k-points, 2 steps) to 43 s (30 atoms, 128 k-points, 2 steps) on 16 vCPUs (AMD EPYC), summing to 2.8 min.", "r²SCAN+U+rVV10 single point with band energies, 3 runs (30 atoms, spin-polarised): from 14 s (16 k-points, bands at 14 k-points) to 59 s (128 k-points, bands at 108 k-points) on 16 vCPUs (AMD EPYC), summing to 1.9 min.", "r²SCAN+U+rVV10+SOC single point with band energies (30 atoms, 16 k-points, bands at 14 k-points): 4.2 min on 16 vCPUs (AMD EPYC).", "Together these used 3.8 vCPU-hours."]}}